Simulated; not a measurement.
{"formula": "Zr2FeCo6", "space_group": "C2/m", "property": "magnetic ground state among collinear orders", "method": {"name": "r²SCAN", "program": "dft", "known_error": "On metals of V to Ni other than oxides and halides in our tests, it told rightly whether a magnet has a net moment or is an antiferromagnet in 82 of 96, made strong magnets' net moments 14% too large on average, and gave moments to 13 of 22 that have no magnetic order. Its competing phases and elements may have used any of our builds. Put on one zero, their energies agreed within 0.13 meV per atom in nine of ten, but about one magnetic run in fifty ended in another state."}, "notes": ["The moments are spins alone, and a site's is that within a sphere whose radius is about 0.4 of its atom's shortest bond.", "A label such as Co1 counts that element's sites, in the structure's order.", "Moments that are too large can reverse the polarisation's sign, as they do in iron.", "r²SCAN puts the magnetic metals Cr, Fe and Co too low in energy beside many of their compounds, so one that has been made can seem unstable, most of all where that element is among its competing phases.", "In our tests r²SCAN made most magnetic metals' net moments too large, a few by over half. A weak moment can be several times too large, and even a large one may not be real."], "caution": "Some of these results are doubtful; see the notes after them.", "structure": {"cell": {"a": 4.776, "b": 8.157, "c": 6.335, "beta": 105.35}, "sites": [["Zr", "4i", 0.4048, 0, 0.7328], ["Fe", "2a", 0, 0, 0], ["Co", "4e", 0.25, 0.25, 0], ["Co", "8j", 0.1205, 0.1662, 0.3474]], "relaxed_in": "r²SCAN", "starting_structure": "a calculated one, made by putting other elements into a structure from the Materials Project or the Crystallography Open Database and relaxing it with the learned potential PET-OMat"}, "values": {"magnetic_order": "ferromagnetic", "kind_of_order_is_decided_in_this_method": true, "net_moment_μB_per_formula_unit": 10.87, "magnetisation_T": 1.06, "site_moments_μB": {"Zr": -0.37, "Fe": 2.63, "Co1": 1.71, "Co2": 1.72}, "spin_polarisation_at_fermi_level_percent": -45, "list_of_orders": [{"order": "parallel spins", "energy_meV_per_magnetic_atom": 0}, {"order": "spins opposed in none of the Co1–Fe pairs at 2.36 Å, all of the Co2–Co2 pairs at 2.42 Å, all at 2.50 Å and none of the Co2–Fe pairs at 2.52 Å", "energy_meV_per_magnetic_atom": 66}, {"order": "spins opposed in none of the Co1–Fe pairs at 2.36 Å, none of the Co2–Co2 pairs at 2.42 Å, none at 2.50 Å and all of the Co2–Fe pairs at 2.52 Å", "energy_meV_per_magnetic_atom": 126}, {"order": "Co opposed to Fe (spins opposed in all of the Co1–Fe pairs at 2.36 Å, none of the Co2–Co2 pairs at 2.42 Å, none at 2.50 Å and all of the Co2–Fe pairs at 2.52 Å)", "energy_meV_per_magnetic_atom": 156}]}, "ground_state": {"method": "r²SCAN", "program": "dft", "energy_above_hull_meV_per_atom": 73}, "notes_on_the_results": {"notes": ["By their coarse meshes of k-points, the list's energies can be several meV off.", "The polarisation is averaged over about 0.1 eV, and is negative since it favours the minority spin.", "The opposed moments on Zr are too small to count in the order's name, and over 0.5 μB they would make it ferrimagnetic.", "This is the lowest state found from 14 collinear starts. The list's distances and energies, per Fe or Co atom, are from rougher runs with fewer k-points, on the structure relaxed from parallel spins. With the two compared states relaxed and with the full k-points, the best other state lies 48 meV per Fe or Co atom higher. The list leaves out further states, from +138 up.", "The best other state, which lay at +66 meV per Fe or Co atom in the rougher runs, has relaxed into a structure that differs from the ground state's by a strain of up to 2.1% and shifts of up to 0.09 Å. A start with parallel spins that is relaxed from there reaches no clearly lower form."]}}